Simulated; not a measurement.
{"material": "amorphous Y₄₄Zr₂₅Al₂₂Hf₉ oxide", "family": "amorphous high-κ oxides", "design": {"base": "Y", "second": "Zr", "second_percent": 25, "third": "Al", "third_percent": 22, "fourth": "Hf", "fourth_percent": 9, "nitrogen": 0}, "nominal_atomic_percent": {"Al": 8.24, "Hf": 3.37, "O": 62.55, "Y": 16.48, "Zr": 9.36}, "method": "One cell of this glass, which learned potentials quenched from the melt and DFT then relaxed. One cell's values scatter about the glass's. Springs kept the hot anions from pairing. So fast a quench leaves more disorder than a real glass has, and the composition may really crystallise or unmix. VASP then calculated the cells in r²SCAN+rVV10 at one k-point, without spin. A cell counts as relaxed if no force is over 0.15 eV/Å. A learned potential proposes how the ions follow a strain or a field, and directions in which it slides are pinned. That can leave one cell's modulus a fifth too high. The moduli are Voigt's averages, an upper bound. Neighbours are counted within 1.32 times the cation's usual distance to its three nearest anions, and their means are over the cations. The mean bond length averages each kind of bond's median. The formation energy is from the elements' crystals and molecules, whose runs had their own cutoff and k-meshes, with no correction. The electrons' responses are plain r²SCAN's. The spectrum is of independent electrons on a finer mesh, with the empty bands raised by HSE06's shift. Tauc's line is fitted where α is 30,000 to 200,000 per cm, and no gap is given where it ends well below the cells' lowest transitions. The index is at 633 nm, from ε∞ in a finite field, with that spectrum's dispersion.", "check_against_measurements": {"summary": "Against measurements on dense films and bulk glasses of oxides and oxynitrides, this method's mean error, and its root-mean-square error in a change, were: density 1% low and 5% (45 cases); Young's modulus 18% low and 21% (29 cases); index 1% high and 3% (34 cases); dielectric constant κ 3% low and 37% (76 cases); Tauc gap 13% low and 23% (31 cases, and 1 with no value). Over amorphous materials of all sorts, they were 1% high and 2% for 50 bond lengths, and 1% high and 13% for 53 coordination numbers. No formation energy or thermal conductivity was compared.", "properties": {"density": {"bar": "met", "least_change_taken_as_resolved": "12%"}, "Young's modulus": {"bar": "missed, with an error in a change of 21% (23% among films), against a bar of 11% and 64% for predicting no change", "least_change_taken_as_resolved": "26%"}, "refractive index": {"bar": "missed, with an error in a change of 4.1% among films, against a bar of 3.5% and 19% for predicting no change", "least_change_taken_as_resolved": "7%"}, "dielectric constant κ": {"bar": "missed, with an error in a change of 37% (45% among films), against a bar of 15% and 90% for predicting no change", "least_change_taken_as_resolved": "57%"}, "Tauc gap": {"bar": "missed, with an error in a change of 23%, against a bar of 9% and 39% for predicting no change", "least_change_taken_as_resolved": "26%"}, "mean bond length": {"bar": "missed, with an error in a change of 2.7% among films, against a bar of 2% and 22% for predicting no change", "least_change_taken_as_resolved": "4%"}, "mean coordination number": {"bar": "missed, with an error in a change of 13% (15% among films), against a bar of 10% and 69% for predicting no change", "least_change_taken_as_resolved": "17%"}}}, "atoms_in_the_cell": {"Al": 8, "Hf": 3, "O": 62, "Y": 16, "Zr": 10}, "density_g_per_cm3": 5.351, "youngs_modulus_gpa": 132.407, "mean_coordination": 6.081, "mean_bond_length_angstrom": 2.165, "formation_energy_ev_per_atom": -3.658, "static_dielectric_constant": 18.33, "refractive_index": 2.006, "tauc_gap_ev": 5.431, "bulk_modulus_gpa": 108.631, "shear_modulus_gpa": 51.049, "electronic_dielectric_constant": 3.908, "hse06_gap_between_levels_at_gamma_ev": 5.156, "failures": [], "structure_from_the_learned_potential": {"cubic_cell_side_angstrom": 10.84, "positions_angstrom": {"Al": [[8.555, 0.367, 9.916], [8.129, 6.625, 5.599], [10.319, 4.566, 5.699], [2.264, 3.166, 6.963], [2.726, 5.78, 5.938], [10.219, 6.531, 3.464], [3.207, 4.575, 10.001], [3.458, 9.812, 1.044]], "Hf": [[7.859, 2.842, 5.087], [6.194, 4.367, 10.515], [0.706, 0.202, 2.15]], "O": [[1.363, 0.963, 0.188], [9.922, 1.582, 1.67], [4.243, 6.471, 6.784], [10.58, 4.233, 1.518], [2.04, 3.733, 0.208], [10.013, 9.645, 2.294], [8.805, 6.234, 2.472], [7.886, 5.543, 9.746], [4.534, 8.999, 2.195], [8.048, 1.076, 4.001], [0.06, 4.96, 4.056], [7.745, 0.302, 0.692], [2.257, 1.954, 5.581], [9.278, 9.625, 10.077], [1.679, 9.02, 8.874], [5.583, 1.034, 2.439], [0.664, 7.04, 2.419], [1.77, 6.952, 7.007], [8.61, 3.431, 3.094], [7.333, 9.35, 2.836], [9.606, 7.248, 0.181], [1.778, 9.367, 1.349], [1.407, 9.034, 4.96], [2.676, 6.164, 4.261], [0.132, 0.664, 4.115], [3.694, 3.725, 2.728], [9.891, 9.938, 6.509], [7.709, 3.359, 0.596], [3.546, 4.146, 5.924], [1.375, 2.397, 2.331], [8.372, 4.896, 5.234], [10.065, 2.873, 5.307], [1.179, 4.602, 6.511], [10.359, 4.45, 9.838], [8.354, 1.884, 6.877], [4.457, 0.464, 8.28], [4.672, 5.795, 9.734], [4.103, 9.108, 4.769], [10.365, 7.399, 8.233], [9.677, 4.865, 7.313], [1.195, 2.156, 8.071], [5.254, 8.743, 8.187], [6.771, 8.528, 10.698], [6.349, 3.212, 3.603], [6.785, 9.924, 5.442], [9.546, 7.434, 4.862], [9.594, 1.752, 9.646], [3.006, 6.655, 1.411], [2.73, 0.171, 2.947], [6.634, 6.812, 4.63], [7.144, 0.119, 8.865], [7.516, 7.203, 7.105], [1.956, 6.072, 9.7], [4.038, 0.316, 0.078], [4.64, 0.676, 5.121], [6.488, 3.481, 8.745], [6.467, 5.715, 1.22], [3.202, 3.899, 8.356], [3.888, 8.726, 10.464], [6.047, 2.92, 6.111], [1.66, 10.616, 6.917], [4.502, 3.449, 10.807]], "Y": [[2.327, 0.389, 8.996], [6.226, 0.795, 6.918], [1.984, 4.982, 2.427], [2.594, 8.059, 3.342], [5.025, 7.259, 0.805], [8.64, 3.457, 8.606], [8.308, 7.699, 9.06], [7.011, 5.236, 3.237], [10.686, 1.168, 6.546], [4.378, 2.766, 4.487], [3.398, 7.523, 8.61], [3.404, 2.125, 1.308], [9.003, 9.848, 4.41], [5.121, 4.521, 7.412], [5.636, 8.082, 6.12], [1.014, 7.668, 0.27]], "Zr": [[7.502, 1.853, 2.12], [0.463, 5.665, 8.276], [10.51, 2.825, 3.279], [0.672, 8.79, 6.953], [9.055, 5.35, 0.634], [5.597, 10.219, 3.649], [8.414, 9.157, 1.11], [0.239, 2.725, 0.133], [5.444, 10.103, 9.636], [2.621, 10.817, 5.05]]}}, "structure_relaxed_by_dft": {"cubic_cell_side_angstrom": 10.817, "positions_angstrom": {"Al": [[8.623, 0.324, 9.896], [8.123, 6.603, 5.565], [10.294, 4.594, 5.683], [2.235, 3.183, 6.934], [2.699, 5.772, 5.947], [10.25, 6.533, 3.413], [3.172, 4.642, 10.043], [3.442, 9.757, 0.973]], "Hf": [[7.833, 2.818, 5.067], [6.168, 4.335, 10.465], [0.695, 0.199, 2.144]], "O": [[1.35, 0.967, 0.182], [9.874, 1.559, 1.667], [4.232, 6.457, 6.781], [10.494, 4.202, 1.52], [2.012, 3.755, 0.236], [9.997, 9.592, 2.29], [8.781, 6.186, 2.529], [7.847, 5.493, 9.665], [4.53, 9.033, 2.161], [8.007, 1.045, 3.988], [0.046, 4.945, 4.028], [7.728, 0.261, 0.653], [2.253, 1.926, 5.598], [9.495, 9.62, 10.141], [1.692, 9.054, 8.908], [5.564, 1.014, 2.391], [0.683, 7.006, 2.293], [1.766, 6.926, 7.056], [8.566, 3.412, 3.082], [7.307, 9.275, 2.833], [9.343, 7.273, 0.251], [1.761, 9.343, 1.267], [1.408, 8.975, 4.974], [2.573, 6.153, 4.286], [0.083, 0.64, 4.123], [3.673, 3.675, 2.743], [9.869, 9.89, 6.526], [7.667, 3.314, 0.584], [3.538, 4.132, 5.93], [1.348, 2.378, 2.321], [8.317, 4.866, 5.234], [10.045, 2.892, 5.316], [1.163, 4.597, 6.478], [10.322, 4.442, 9.816], [8.355, 1.871, 6.855], [4.512, 0.538, 8.277], [4.685, 5.793, 9.73], [4.088, 9.071, 4.73], [10.435, 7.385, 8.467], [9.67, 4.973, 7.295], [1.194, 2.17, 8.05], [5.221, 8.786, 8.125], [6.802, 8.544, 10.605], [6.325, 3.171, 3.594], [6.792, 9.877, 5.42], [9.568, 7.395, 4.859], [9.573, 1.764, 9.618], [3.348, 6.503, 1.649], [2.675, 0.163, 2.963], [6.63, 6.818, 4.595], [7.243, 0.009, 8.815], [7.496, 7.176, 7.068], [1.92, 6.177, 9.822], [4.009, 0.311, 0.043], [4.645, 0.645, 5.109], [6.467, 3.43, 8.715], [6.621, 5.696, 1.162], [3.057, 4.07, 8.353], [3.983, 8.686, 10.436], [6.028, 2.905, 6.101], [1.678, 10.57, 6.917], [4.455, 3.441, 10.746]], "Y": [[2.368, 0.455, 8.97], [6.263, 0.763, 6.902], [1.981, 4.993, 2.375], [2.578, 7.997, 3.247], [5.126, 7.264, 0.843], [8.627, 3.473, 8.548], [8.252, 7.644, 9.023], [6.946, 5.207, 3.24], [10.678, 1.157, 6.504], [4.351, 2.732, 4.496], [3.414, 7.503, 8.644], [3.391, 2.114, 1.304], [8.991, 9.814, 4.412], [5.092, 4.513, 7.41], [5.607, 8.064, 6.09], [0.603, 8.045, 10.713]], "Zr": [[7.488, 1.83, 2.092], [0.532, 5.595, 8.325], [10.473, 2.834, 3.276], [0.688, 8.765, 6.942], [8.95, 5.315, 0.681], [5.58, 10.197, 3.623], [8.371, 9.1, 1.134], [0.208, 2.72, 0.14], [5.475, 10.099, 9.62], [2.63, 10.745, 5.043]]}}, "run_times": ["melt and quench on the learned potential PET-MAD-S 1.6 (with VASP's single points, to correct its pressure), 6 runs (96 to 101 atoms): 5,768 to 7,948 s each on 4 vCPUs (AMD EPYC).", "r²SCAN+rVV10 relaxation in VASP, 6 runs (96 to 101 atoms): 329 to 530 s each on 16 vCPUs (AMD EPYC, Intel Xeon).", "r²SCAN response to a field in VASP, 4 runs (96 to 99 atoms): 1,444 to 2,175 s each on 16 vCPUs (AMD EPYC).", "r²SCAN+rVV10 force constants in VASP, 4 runs (96 to 99 atoms): 521 to 623 s each on 16 vCPUs (AMD EPYC).", "r²SCAN+rVV10 elastic constants in VASP, 6 runs (96 to 101 atoms): 805 to 1,355 s each on 16 vCPUs (AMD EPYC).", "HSE06 levels in VASP, 4 runs (96 to 99 atoms): 210 to 336 s each on 16 vCPUs (AMD EPYC).", "r²SCAN optical spectrum in VASP, 4 runs (96 to 99 atoms): 476 to 805 s each on 16 vCPUs (AMD EPYC, Intel Xeon)."]}